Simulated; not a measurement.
{"formula": "LaZr3", "space_group": "P4/mmm", "property": "electric field gradients and quadrupole couplings", "method": {"name": "r²SCAN", "program": "dft", "known_error": "In our tests on 74 crystals, 83 quadrupole couplings of various elements lay typically 10% from the measured ones, and within 25% four times in five, though small ones can be far off."}, "notes": ["The gradients are for atoms at rest. Vzz is the tensor's principal value of largest size. A coupling is the size of eQVzz/h, for the isotope's tabulated quadrupole moment Q (Stone, IAEA, INDC(NDS)-0833, 2021). A site's number counts its element's sites in the structure's order."], "caution": "Some of these results are doubtful; see the notes after them.", "values": {"sites": {"La": {"Vzz_1e21_V_per_m2": -18.0, "asymmetry": 0.0, "Vzz_axis": "along c", "isotope": "139La", "quadrupole_coupling_size_MHz": 89.9, "highest_NQR_line_MHz": 19.3}, "Zr1": {"Vzz_1e21_V_per_m2": -0.49, "asymmetry": 0.0, "isotope": "91Zr", "quadrupole_coupling_size_MHz": 2.09, "highest_NQR_line_MHz": 0.628}, "Zr2": {"Vzz_1e21_V_per_m2": -0.84, "asymmetry": 0.0, "isotope": "91Zr", "quadrupole_coupling_size_MHz": 3.59, "highest_NQR_line_MHz": 1.08}}}, "structure": {"cell": {"a": 3.238, "c": 9.984}, "sites": [["La", "1a", 0, 0, 0], ["Zr", "1b", 0, 0, 0.5], ["Zr", "2h", 0.5, 0.5, 0.2796]], "relaxed_in": "r²SCAN", "starting_structure": "a calculated one from the Alexandria database"}, "ground_state": {"method": "r²SCAN", "program": "dft", "energy_above_hull_meV_per_atom": 132, "magnetic_order": "none"}, "notes_on_the_results": {"notes": ["At Zr1 and Zr2, a coarser mesh of k-points may change the gradient by up to a quarter, or by 0.04 × 10²¹ V/m² where it is small."]}, "run_times": {"this_property": ["r²SCAN single point with electric field gradients (4 atoms, 9,248 k-points): 23 s on 16 vCPUs (Intel Xeon).", "r²SCAN single point with electric field gradients (4 atoms, 3,888 k-points): 50 s on 4 vCPUs (Intel Xeon).", "Together these used 9.5 vCPU-minutes."]}}